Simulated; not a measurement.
{"formula": "Sc6GaS4", "space_group": "Cmcm", "property": "optical response and colour of a metal", "method": {"name": "r²SCAN", "program": "dft", "known_error": "In our tests on 21 metals, its reflectance near 633 nm missed the measured one by 4 percentage points in the median, but by 19 to 28 in copper, TiN and AuAl₂, and in an earlier test by 38 in VN."}, "notes": ["The spectrum is that of independent particles, without local fields or spin–orbit coupling. The free electrons' damping isn't calculated, but taken as 0.1 eV. The transitions between bands are smeared by 0.1 eV, and their lifetimes, which would smooth peaks and dips, are left out.", "A reflectance is a flat surface's at normal incidence, and the colour is that of its mirror reflection in daylight. They and ε are means over polarisations. The film is free-standing and has that mean ε, and the sunlight is AM1.5G. The sphere is far smaller than the wavelength, and a value for a range is a mean over photon energy.", "The lowest plasmon is taken as the first energy at which ε₁ rises through zero with an ε₂ under 2, or under 5 if that zero is sharp. The strongest peak of energy loss can lie far higher. Over 8 eV ε₁ often grazes zero, so the plasmon can be many eV wide, and another zero could have counted. Its energy hasn't been tested against measurement."], "structure": {"cell": {"a": 3.652, "b": 12.188, "c": 18.631}, "sites": [["Sc", "4a", 0, 0, 0], ["Sc", "4c", 0, 0.1594, 0.25], ["Sc", "8f", 0, 0.274, 0.5864], ["Sc", "8f", 0, 0.4535, 0.1639], ["Ga", "4c", 0, 0.8308, 0.25], ["S", "8f", 0, 0.0887, 0.1237], ["S", "8f", 0, 0.3612, 0.0413]], "relaxed_in": "r²SCAN", "starting_structure": "a calculated one from the Alexandria database"}, "values": {"unscreened_plasma_energy_of_free_electrons_eV": 2.37, "least_unscreened_plasma_energy_over_polarisations_eV": 1.88, "polarisation_of_plasmon_and_onset": "along a", "lowest_plasmon_eV": 18.25, "interband_onset_eV": null, "reflectance_percent": {"450 nm": 34, "550 nm": 51, "633 nm": 55, "650 nm": 55}, "permittivity_at_633_nm": {"ε1": -4.9, "ε2": 13}, "interband_ε2": {"0.5 eV": 67, "0.75 eV": 40, "1 eV": 28, "1.25 eV": 24, "1.5 eV": 16, "2 eV": 12, "3 eV": 6.3, "5 eV": 5.7}, "plasmonic_quality_−ε1/ε2_at_633_nm": 0.38, "colour_CIELAB": {"L*": 76, "a*": 1, "b*": 17, "C*": 17}, "sunlight_absorbed_by_an_opaque_piece_percent": 45, "daylight_through_a_10_nm_film_percent": 44, "width_of_hyperbolic_range_eV": 0.0, "absorption_of_a_small_sphere_in_water_um2_per_um3": {"400 to 700 nm": 30, "700 to 1350 nm": 7.8}, "mean_interband_ε2_from_800_to_2500_nm": 32}, "ground_state": {"method": "r²SCAN", "program": "dft", "energy_above_hull_meV_per_atom": 0, "magnetic_order": "none"}, "notes_on_the_results": {"notes": ["The free electrons' plasma energy is 2.37 eV (2.7 along a, 2.5 along b and 1.9 along c). The plasmon is given for light polarised along a, where the crystal conducts best. That polarisation's ε₁ first rises through zero at 2.70 eV, but with an ε₂ of 5.9 that is too damped to count as a plasmon. The lowest zero that is sharp, or has little loss, is the plasmon at 18.25 eV.", "Up to 8 eV, the mean ε₂ of the transitions between bands has a local peak of 6.6 at 5.3 eV. For light polarised along a, the ε₂ of the transitions between bands is already over 1 at 0.3 eV, the lowest energy that is looked at, so no onset is given. A clear window, in which it stays under 1 just above the plasmon, is looked for only where the plasmon lies under 5 eV.", "At 633 nm, by axis, ε is −4.6 + 10i along a, −1.7 + 13i along b and −8.2 + 15i along c. Depending on the polarisation, it reflects 54% along a, 50% along b and 62% along c, a contrast of 13 points by the unrounded values.", "The absorption of a small sphere of it in water has no strong, clear peak between 0.5 and 5 eV. The sphere's plasmon needs ε₁ near −3.5 and a small ε₂.", "From 7.08 eV to 7.84 eV, ε₁ is negative for one polarisation and positive for another, and that is the widest of several such stretches. But to count as hyperbolic it has to be larger in size than ε₂ in both, and no such range is 0.05 eV wide. Within that stretch it comes nearest at 7.54 eV, where ε is −0.45 + 5.0i along a, −0.29 + 5.5i along b and 0.52 + 5.7i along c."]}, "run_times": {"this_property": ["r²SCAN single point with independent-particle optics (22 atoms, 160 k-points, 285 bands, k·p interpolation between the k-points): 4.0 min on 16 vCPUs (Intel Xeon)."]}}